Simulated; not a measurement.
{"property": "adsorption energy", "adsorbate": "SiH2(NHtBu)2", "adsorbate_name": "bis(tert-butylamino)silane", "adsorbate_formula": "C8H22N2Si", "surface": "a free sheet of graphene", "series": ["Adsorption of the disubstituted silanes, SiH2X2, on a free sheet of graphene, changing the group X", "Adsorption of SiH2(NHtBu)2 on layered materials, changing the material"], "definition": "The energy of the slab with one adsorbate, less those of the relaxed clean slab and the free adsorbate, so that a negative one means binding. It has no zero-point, thermal or spin–orbit term.", "method": "Plane-wave PAW DFT, with a dipole correction and Gaussian smearing of 0.2 eV, extrapolated to none. r²SCAN+rVV10 relaxed the slabs at a cutoff of 570 eV with a shifted 3×3 mesh. rev-vdW-DF2 and RPBE-D3 are self-consistent single points on those structures, at 510 eV. D3 is the dftd3 library's, with zero damping for RPBE. The free adsorbate is in a box, at Γ with 0.01 eV of smearing, relaxed from a conformer that the learned potential OrbMol chose. The DFT code's cutoffs are the middle of a smooth edge, and its single points have its search for lower electronic states. The slab's runs have no spin.", "slab": "The sheet has the bulk crystal's lattice, and one atom is held so that it can't drift. Its cell has 50 C, and one adsorbate on one side, which is 0.77 per nm².", "search": "The learned potential PET-MAD with D3 and another learned potential proposed poses from 240 starts and 48 further moves. DFT took a few steps in 10 trials, and went on to relax 4. The search was for the whole molecule, and didn't look for its reactions, whose products may lie much lower. Starts were put in contact, so a barrier may lie between the gas and a structure here.", "known_errors": "Against 9 measured energies of hydrocarbons, N₂ and CO on graphite or graphene, r²SCAN+rVV10 passed our check. It missed them by 0.01 eV on average (3% of their mean), and changes between like cases by 0.02 eV (7%). The other methods' errors in the energies were 6% in rev-vdW-DF2 and 6% in RPBE-D3. None of those adsorbates had Si, so this case counts as unchecked. In 76 adsorptions of molecules on silicon and, less often, its oxide and nitride, mostly weak ones, the mean differences from our values corrected to CCSD(T) were 8% (0.05 eV) for r²SCAN+rVV10, 10% for rev-vdW-DF2, 12% for ωB97M-V, 15% for RPBE-D3 and 17% for HSE06-D3. In 70 random cases, two searches that were at least as thorough as this one differed by over 0.05 eV in five (by up to 1.2 eV, or about 50%), and in a sixth only one of them found a minimum with the molecule whole. So a lower structure is missed in a few per cent or more. In 25 cases, 1.3 to 2 times the area moved the energy by 0.02 eV on average (1%), and 0.19 at most. In 27 cases on nine crystalline faces, a slab half as thick again moved it by 0.01 eV on average (1%) and 0.08 at most, but on rutile TiO₂(110) the thickness moved it by up to 0.3 eV (12%).", "adsorption_energy_eV": {"r²SCAN+rVV10": -0.65, "rev-vdW-DF2": -0.65, "RPBE-D3": -0.67}, "agreement": "The 3 functionals agree on the sign. They span 0.02 eV, or 3% of r²SCAN+rVV10's value.", "log10_of_the_desorption_rate_per_s": {"about": "Only an estimate, which takes the binding energy for the barrier. Its prefactor of 1e16 per second is assumed, and could be off by two or three powers of ten. Each 0.1 eV of error in the energy is about another, and r²SCAN+rVV10 mostly binds too strongly, so the true rate is probably higher, and may lie outside the range. A reaction may come first.", "150 °C": {"r²SCAN+rVV10": 8, "range_over_the_functionals": [8, 8]}, "300 °C": {"r²SCAN+rVV10": 10, "range_over_the_functionals": [10, 10]}}, "in_r²SCAN+rVV10": {"geometry": {"about": "A bond here is a distance within 0.4 Å of the sum of two covalent radii, or 0.3 Å with H.", "binding": "No atom of it is within bonding distance of the surface, and it has no ordinary hydrogen bond.", "pair_that_comes_nearest_to_a_bond_ang": {"adsorbate H to surface C": 2.64}, "height_of_its_lowest_N_over_the_outermost_C_ang": 3.43, "its_most_changed_bonds_free_and_adsorbed_ang": {"Si–N": [[1.712, 1.723], [1.72, 1.71]], "Si–H": [[1.484, 1.494], [1.489, 1.486]]}, "largest_move_in_the_slab_but_for_H_ang": {"C": 0.05}, "shortest_distance_to_its_periodic_images_ang": 3.45}, "parts_of_the_energy_eV": {"straining_the_slab": 0.0, "straining_the_adsorbate": 0.07, "between_its_periodic_images_without_the_slab": -0.02, "joining_the_two_in_those_shapes": -0.7}, "rVV10's_term_within_the_whole_eV": -0.5, "bader_charges_e": {"net_on_the_adsorbate's_atoms": 0.0}, "dipole_of_the_free_adsorbate_debye": 1.26, "work_function_clean_and_covered_eV": [4.27, 4.46], "other_relaxed_structures": [{"binding": "No atom of it is within bonding distance of the surface, and it has no ordinary hydrogen bond.", "energy_from_the_same_zero_eV": -0.62}], "structure": {"about": "In Å, from the slab's nearest atom, with z along the outward normal.", "cell_ang": [[12.274, 0.0, 0.0], [-6.137, 10.629, 0.0], [0.0, 0.0, 24.0]], "adsorbate": ["Si 2.45 0.12 3.75", "H 2.69 1.23 2.78", "H 2.69 0.67 5.11", "C 5.31 -2.83 3.70", "C 4.83 -1.46 4.18", "C 5.82 -0.38 3.71", "C 4.75 -1.47 5.70", "N 3.49 -1.24 3.61", "H 6.31 -3.06 4.10", "H 4.63 -3.62 4.02", "H 5.38 -2.86 2.61", "H 5.48 0.61 4.03", "H 6.81 -0.55 4.13", "H 5.89 -0.38 2.62", "H 5.73 -1.67 6.13", "H 4.05 -2.24 6.04", "H 4.41 -0.50 6.08", "H 3.35 -1.77 2.75", "C 0.20 -2.70 3.56", "C -0.04 -1.29 4.12", "C 0.27 -1.28 5.61", "C -1.49 -0.88 3.88", "N 0.82 -0.31 3.44", "H -0.03 -2.73 2.49", "H 1.24 -2.99 3.70", "H -0.44 -3.43 4.06", "H 1.31 -1.56 5.80", "H 0.10 -0.29 6.03", "H -0.37 -2.00 6.13", "H -1.71 -0.87 2.81", "H -1.68 0.11 4.28", "H -2.17 -1.59 4.35", "H 0.41 0.08 2.61"], "nearest_atoms_of_the_slab": ["C 0.00 0.00 0.00", "C 6.14 -3.54 0.01", "C 3.68 -2.13 0.00", "C 1.23 0.71 0.00", "C 6.14 -2.13 0.00", "C 0.00 -1.42 -0.01", "C 4.91 0.00 0.00", "C -1.23 -2.13 0.00", "C 6.14 0.71 0.01", "C 1.23 -2.13 0.00", "C -1.23 -3.54 0.01", "C 1.23 -3.54 0.01", "C 0.00 -4.25 0.01", "C 2.45 -1.42 0.00", "C -2.45 -1.42 0.01", "C 4.91 -4.25 0.02", "C 4.91 -1.42 0.00", "C 3.68 0.71 0.00", "C -2.46 0.00 0.01", "C 7.36 0.00 0.01", "C 2.46 0.00 0.00", "C 3.68 2.12 0.01", "C -1.23 0.71 0.01", "C 7.36 -1.42 0.01", "C 3.68 -3.54 0.01", "C 2.46 2.83 0.02", "C 1.23 2.13 0.02", "C 7.36 -4.25 0.02"]}}, "orbital_levels_from_the_vacuum_eV": {"about": "An empty level within 1.2 eV of the vacuum is left out.", "r²SCAN+rVV10": {"free_adsorbate": {"highest_filled": -5.37}}}, "runs_below": "They are those on the slab with its adsorbate, and any that ran out of memory. The references' had like inputs, and are left out with their warnings. The first steps were stopped after six on purpose, which the DFT code can call a failure.", "run_times": ["relaxations with a learned potential, and not DFT (83 atoms): 23 s on one shared H100.", "search for poses with the learned potential PET-MAD-S 1.6.0 and D3 (83 atoms): 1,366 s on 16 vCPUs (AMD EPYC).", "r²SCAN+rVV10 first steps from several poses in the DFT code, 3 runs (83 atoms): 473 to 1,184 s each on 8 vCPUs (AMD EPYC, Intel Xeon).", "r²SCAN+rVV10 relaxation, 4 runs (83 atoms): 41 to 359 s each on 8 vCPUs (AMD EPYC, Intel Xeon).", "r²SCAN+rVV10 single point, 4 runs (83 atoms): 47 to 94 s each on 8 vCPUs (AMD EPYC, Intel Xeon).", "rev-vdW-DF2 and RPBE single points (83 atoms): 121 s on 8 vCPUs (Intel Xeon)."]}